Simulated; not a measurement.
{"formula": "MoCrIr2", "space_group": "I4/mmm", "property": "magnetocrystalline anisotropy and orbital moments", "method": {"name": "r²SCAN with spin–orbit coupling, in the projected form, by second variation, summed by tetrahedra", "program": "dft", "known_error": "On 20 ferromagnetic metals in our tests, given their measured structures and orders, it had the measured easy direction for 16 and the anisotropy constant within a factor of two for 10, but another order can reverse its sign. r²SCAN has no unique form for spins that can tilt. On 60 random magnets with small cells, in the DFT code but with smearing, older PAW data and coarser k-meshes, the spin–orbit part in its multicollinear form, which we trust less, differed from the projected form's by a median of 21%, and had the other sign for 6. In the projected form, second variation came within 10% of self-consistent runs for 56 of the 58 of those that had both."}, "notes": ["With so heavy an element, second variation can be a third off a self-consistent result.", "The anisotropy is for 0 K, and includes the dipolar energy. We haven't tested the orbital moments against measurements.", "The remaining notes are on the crystal's structure and ground state.", "r²SCAN puts the magnetic metals Cr, Fe and Co too low in energy beside many of their compounds, so one that has been made can seem unstable, most of all where that element is among its competing phases.", "r²SCAN can give a metal moments that are too large, or that the real one lacks, and can choose the wrong order."], "structure": {"cell": {"a": 3.861, "c": 7.591}, "sites": [["Mo", "2a", 0, 0, 0], ["Cr", "2b", 0, 0, 0.5], ["Ir", "4d", 0, 0.5, 0.25]], "relaxed_in": "r²SCAN", "starting_structure": "a calculated one from the Alexandria database"}, "values": {"anisotropy_constant_MJ_per_m3": 3.3, "anisotropy_energy_meV_per_magnetic_atom": 1.2, "easy_axis": "c", "direction_is_clear_of_the_k_point_error": true, "orbital_moments_μB": {"spins along c": {"Mo": 0.002, "Cr": 0.034}, "spins along a": {"Mo": -0.008, "Cr": 0.04}}}, "ground_state": {"method": "r²SCAN", "program": "dft", "energy_above_hull_meV_per_atom": 60, "magnetic_order": "antiferromagnetic"}, "notes_on_the_results": {"notes": ["In the calculated order, spins are parallel out to 3.86 Å, and opposed in all of the Cr–Cr pairs at 4.68 Å and in none at 5.46 Å. The real crystal's pattern can be another.", "Spin–orbit coupling is added to the collinear state by second variation. In r²SCAN the spin moments within atomic spheres are Mo ±0.51, Cr ±2.32 μB. The magnetic atoms are taken to be those of Cr.", "The easy axis is c. Spins at right angles to it, along a, cost 1.17 meV per magnetic atom more, so K = 3.30 MJ/m³, to within about 0.18 from the k-points and how they are summed.", "In meV per magnetic atom, the energy along a less that along c is made of +1.11 from spin–orbit coupling in second variation with smearing, +0.06 from removing the smearing and +0.00 from the dipolar fields between the atoms (without a sample's shape). Half the change in each element's spin–orbit energy is Mo +0.53, Cr +0.00, Ir +0.35. That splits what two elements cause together equally between them, and would add up to the first part if second order were exact.", "Orbital moments are means over a site's atoms, projected on orthogonalised (Löwdin) atomic orbitals, in second variation, and positive where parallel to the atom's spin.", "The dipolar part is summed over the spin density of the run without spin–orbit coupling. It leaves out each atom's field on itself, taking an atom to be all the points that lie nearest to it.", "In its projected form, r²SCAN sees the spin density only along the direction that is being tested, so a tilt of the spins away from that direction has no exchange field.", "The finest k-mesh has 3,456 points. The directions' energies are summed on it by tetrahedra, which have no smearing but converge more slowly with the k-mesh. The density, the spin and orbital moments and the elements' shares have a Gaussian smearing of 0.1 eV. The PAW data and the cutoff, of 627 eV, are the defaults of the DFT code."]}, "run_times": {"this_property": ["r²SCAN single point (8 atoms, 432 k-points, spin-polarised): 24 s on 4 vCPUs (Intel Xeon).", "NumPy and SciPy, dipolar sum over the spin density: 5 s on 4 vCPUs (Intel Xeon).", "r²SCAN single point with force-theorem magnetic anisotropy, continued from the converged state (8 atoms, 432 k-points, 3,456-point k-mesh for the non-self-consistent bands, spin-polarised): 4.0 min on 4 vCPUs (Intel Xeon).", "Together these used 18 vCPU-minutes."]}}